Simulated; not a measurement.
{"formula": "BaLaTi2O5", "space_group": "P4/mmm", "property": "relaxed structure and formation energy", "method": {"name": "r²SCAN+U (U = 1.4 eV on Ti)", "program": "dft", "known_error": "On oxides and halides with a U in our tests, it missed measured formation enthalpies by 0.03 eV per atom and volumes by 1% on average. Its competing phases and elements may have used any of our builds. Put on one zero, their energies agreed within 0.13 meV per atom in nine of ten, but about one magnetic run in fifty ended in another state."}, "notes": ["A learned potential took the relaxation's first steps, and DFT finished it. No distortion of lower symmetry was looked for, except any that an order of spins or orbitals brings, so the crystal may be unstable against one.", "The hull is built from a list of measured and predicted phases of these elements, in the same method. Most of those were relaxed by a learned potential and then loosely by DFT, which in a few left the potential's cell as it was.", "The energies of the metals with a U, and of O₂, F₂ and Cl₂, each have a shift that is fitted to measured formation enthalpies.", "The states at the Fermi level are averaged over about 0.1 eV.", "A label such as O1 counts that element's sites, in the structure's order.", "The formation energy is relative to bcc Ba, double hcp La, Ti's fitted energy and O₂'s fitted energy.", "Our list of phases has no other structure of this formula, so none was compared.", "r²SCAN+U can choose the wrong magnetic order, or give one to a crystal that really has none.", "A U can give moments to a compound with one d electron that really has none, as it does the metal SrVO₃, and VO₂, whose ions really pair."], "caution": "Some of these results are doubtful; see the notes after them.", "values": {"formation_energy_eV_per_atom": -3.238, "energy_above_hull_meV_per_atom": 32, "band_gap_eV": 0.0, "states_at_fermi_level_per_eV_per_atom": 0.29, "unenhanced_sommerfeld_coefficient_mJ_per_K2_per_mol_of_atoms": 0.68, "density_g_per_cm3": 6.13, "volume_Å3_per_atom": 13.61, "magnetic_order": "antiferromagnetic", "kind_of_order_is_decided_in_this_method": true, "net_moment_μB_per_formula_unit": 0.0, "dimensions_of_bonding": 3, "is_polar": false, "nearest_neighbours_Å": {"Ti–O": 2.0, "La–O": 2.63, "Ba–O": 2.82}, "neighbours": {"Ba": "12 O (4 at 2.82 and 8 at 2.93 Å) [BaO₁₂ cuboctahedron]", "La": "8 O at 2.63 Å [LaO₈ cube]", "Ti": "5 O (4 at 2.00 and 1 at 2.02 Å) [TiO₅ square pyramid]", "O1": "2 Ti at 2.02 Å (180° apart) and 4 Ba at 2.82 Å", "O2": "2 Ti at 2.00 Å (173° apart), 2 La at 2.63 Å and 2 Ba at 2.93 Å"}, "shortest_distances_of_other_pairs_Å": {"La–Ti": 3.36, "Ba–Ti": 3.47, "Ti–Ti": 3.67, "Ba–La": 3.85, "Ba–Ba": 3.99, "La–La": 3.99}, "lowest_mixture_of_other_formulas": [{"formula": "LaTiO3", "space_group": "Pnma", "share_of_atoms": 0.556, "formation_energy_eV_per_atom": -3.576, "structure_is_from": "the Materials Project"}, {"formula": "Ba2TiO4", "space_group": "P2_1/c", "share_of_atoms": 0.389, "formation_energy_eV_per_atom": -3.299, "structure_is_from": "the Materials Project"}, {"formula": "Ti", "share_of_atoms": 0.056}], "energy_above_that_mixture_meV_per_atom": 32}, "structure": {"cell": {"a": 3.988, "c": 7.705}, "sites": [["Ba", "1a", 0, 0, 0], ["La", "1b", 0, 0, 0.5], ["Ti", "2h", 0.5, 0.5, 0.2621], ["O", "1c", 0.5, 0.5, 0], ["O", "4i", 0, 0.5, 0.2784]], "relaxed_in": "r²SCAN+U (U = 1.4 eV on Ti)", "before_relaxation": {"source": "a calculated one, made by putting other elements into a structure from the Materials Project or the Crystallography Open Database and relaxing it with the learned potential PET-OMat", "space_group": "P4/mmm", "cell": {"a": 4.014, "c": 7.707}, "sites": [["Ba", "1a", 0, 0, 0], ["La", "1b", 0, 0, 0.5], ["Ti", "2h", 0.5, 0.5, 0.2643], ["O", "1c", 0.5, 0.5, 0], ["O", "4i", 0, 0.5, 0.2815]]}}, "notes_on_the_results": {"notes": ["Through its 12 O, Ba shares faces with 4 Ba, 2 La and 8 Ti, and corners with 4 Ba and 8 La. Through its 8 O, La shares faces with 2 Ba, edges with 4 La and 8 Ti, and corners with 8 Ba. Through its 5 O, Ti shares faces with 4 Ba, edges with 4 La, and corners with 5 Ti (Ti–O–Ti 173 to 180°).", "The lowest calculated mixture of competing phases rests on the fitted energy of Ti, with which that metal's compounds are usually off by 0.1 eV for each of its atoms, and seldom by over 0.3. Alloys and other metal-rich compounds of Ti are left out in r²SCAN+U, and one of them might lower the mixture.", "The Ti ions lie on a symmetry axis and, by a rough count from the net moment, may have their d level partly filled, and no run started from a Jahn–Teller distortion that alternates from ion to ion. So r²SCAN+U could have missed a gap that needs such a distortion, or an order of the orbitals or charges.", "Occupations of the d shells' natural orbitals, out of 1 for each spin, with U = 1.4 eV on Ti: Ti, majority 0.38, 0.32 × 2, 0.30, 0.25 and minority 0.30, 0.23, 0.12 × 3.", "The electrons with a U may settle in several states, and this is the lowest that a search found in this cell.", "Its electrons could fill whole bands, but these overlap the next by at least 1.54 eV.", "The crystal comes out as a metal with its U, which suits insulators: a U favours moments, and an order of charges or orbitals that would open a gap can be missed."]}, "run_times": {"relaxation_and_ground_state": ["r²SCAN+U single point, 20 runs: from 7 s (9 atoms, 150 k-points, light settings) to 39 s (9 atoms, 784 k-points, spin-polarised) on 4 vCPUs (AMD EPYC), summing to 6.2 min.", "r²SCAN+U single point (18 atoms, 392 k-points, spin-polarised): 17 s on 16 vCPUs (AMD EPYC).", "r²SCAN+U search for the lowest filling of the orbitals, 2 runs (spin-polarised, light settings): 13 s (18 atoms, 16 k-points) and 28 s (9 atoms, 18 k-points) on 4 vCPUs (AMD EPYC).", "r²SCAN+U relaxation, 3 runs (spin-polarised, 5 steps): from 16 s (9 atoms, 294 k-points) to 34 s (18 atoms, 392 k-points) on 16 vCPUs (AMD EPYC), summing to 67 s.", "r²SCAN+U single point (9 atoms, 150 k-points, spin-polarised, light settings): 21 s on 4 vCPUs (AMD EPYC).", "r²SCAN+U single point with band energies (18 atoms, 392 k-points, bands at 111 k-points, spin-polarised): 36 s on 16 vCPUs (AMD EPYC).", "Together these used 61 vCPU-minutes."]}}